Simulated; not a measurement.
{"formula": "GeTe", "space_group": "Fm-3m", "property": "band gap under pressure", "method": {"name": "r²SCAN+rVV10, from cells of slightly less and more volume with the shape and atoms relaxed, at 0 K", "program": "dft", "known_error": "In our tests of r²SCAN on nine mostly stiff crystals without moments, the gap's dE/d ln V was on average 1.0 eV from the measured one and its dE/dP 7 meV per GPa, though a soft crystal's error per GPa can be many times that."}, "notes": ["The remaining notes are on the crystal's structure and ground state.", "A real form can lie above another if it is made at high pressure or temperature. DFT can also misrank two forms, as r²SCAN puts rutile above anatase, and hcp Co above bcc.", "With spin–orbit coupling a gap in r²SCAN+rVV10 is usually too narrow, so it needn't be nearer the real one than the gap without."], "caution": "Some of these results are doubtful; see the notes after them.", "structure": {"cell": {"a": 5.945}, "sites": [["Ge", "4a", 0, 0, 0], ["Te", "4b", 0.5, 0.5, 0.5]], "relaxed_in": "r²SCAN+rVV10", "starting_structure": "a calculated one from the Materials Project"}, "values": {"gap_slope_with_pressure_meV_per_GPa": -73.3, "gap_slope_with_log_volume_eV": 4.09, "least_direct_gap_slope_with_log_volume_eV": 4.09, "hydrostatic_bulk_modulus_GPa": 55.8}, "measured": ["Measured on GeTe (R3m): bulk modulus 49.9 GPa.", "Measured on GeTe (R3m): bulk modulus 36.7 GPa (resonant ultrasound spectroscopy at room temperature)."], "ground_state": {"method": "r²SCAN+rVV10", "program": "dft", "energy_above_hull_meV_per_atom": 49, "band_gap_eV": 0.12, "band_gap_with_spin_orbit_eV": 0.0, "magnetic_order": "none"}, "notes_on_the_results": {"notes": ["With 1% less and more volume (steps of 0.01 in ln V), and the shape and atoms relaxed, the pressure changes by +0.57 and −0.55 GPa, which is a bulk modulus of 55.8 GPa.", "The r²SCAN+rVV10 gap changes by −41 meV when squeezed and by +41 meV when stretched, so dE/d ln V is 4.09 eV and dE/dP is −73.3 meV per GPa.", "The gap stays direct, so the least direct gap has nearly the same slope.", "Spin–orbit coupling closes the gap in r²SCAN+rVV10, so these values, which leave it out, may be far off.", "The remaining notes are on the crystal's structure and ground state.", "The crystal lies 49 meV per atom above another structure of this formula, one from Alexandria in space group R-3m, whose strongest bonds, judged by their lengths, form layers.", "In r²SCAN+rVV10, a gap as narrow as this crystal's is often half the real one, or less."]}, "run_times": {"this_property": ["r²SCAN+rVV10 relaxation in a fixed cell, 3 runs (2 atoms, 9×9×9 k-mesh, 1 step): 2 to 6 s each on 4 vCPUs (AMD EPYC), summing to 12 s.", "r²SCAN+rVV10 single point with band energies, 2 runs (2 atoms, 432 k-points, bands at 97 k-points): 5 s each on 4 vCPUs (AMD EPYC).", "Together these used 88 vCPU-seconds."]}}